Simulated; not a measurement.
{"formula": "Sr3TiRuO7", "space_group": "I4mm", "property": "Mössbauer parameters", "of": {"nucleus": "99Ru"}, "method": {"name": "r²SCAN", "program": "dft", "known_error": "In our tests its isomer shifts missed 11 measured ones by 0.06 mm/s on average, of a range of 1.9."}, "notes": ["The parameters are for atoms at rest. Velocities are for the γ ray of 89.4 keV. The coupling is eQVzz, for the excited level's tabulated quadrupole moment Q of +231 mb (Stone, IAEA, INDC(NDS)-0833, 2021).", "The hyperfine field rests on the calculated magnetic order, leaves out its orbital and dipolar parts, which can be as large, and isn't given as a value. In our tests on two oxides, with parallel spins, it was 0.9 and 2.9 times the measured one.", "The isomer shift is against Ru metal, from the density at the nucleus by a straight line that is fitted to the measured shifts of 11 sites. Four of those are complex ions, which we calculated in salts of our own choice. We haven't compared this nucleus's calculated couplings with measured ones.", "The gradients are those of the magnetic state, whose order, uneven filling of the orbitals or slight distortion can give a site a gradient or an asymmetry that the structure's symmetry forbids.", "The gradient at Ru depends on how its open d shell is filled, which spin–orbit coupling, left out here, can change. In our tests on four salts of Fe with nearly degenerate d orbitals, the splittings were mostly 1.6 to 3 times too large.", "The remaining notes are on the crystal's structure and ground state.", "Without a U, r²SCAN can turn an insulating oxide or halide with moments into a metal.", "r²SCAN can give a metal moments that are too large, or that the real one lacks, and can choose the wrong order."], "caution": "Some of these results are doubtful; see the notes after them.", "structure": {"cell": {"a": 3.906, "c": 20.438}, "sites": [["Sr", "2a", 0, 0, 0], ["Sr", "2a", 0, 0, 0.1831], ["Sr", "2a", 0, 0, 0.3695], ["Ti", "2a", 0, 0, 0.5864], ["Ru", "2a", 0, 0, 0.7816], ["O", "2a", 0, 0, 0.491], ["O", "2a", 0, 0, 0.6829], ["O", "2a", 0, 0, 0.8806], ["O", "4b", 0, 0.5, 0.0878], ["O", "4b", 0, 0.5, 0.2806]], "relaxed_in": "r²SCAN", "starting_structure": "a calculated one from the Materials Project"}, "values": {"sites": {"Ru": {"isomer_shift_mm_per_s": -0.27, "quadrupole_coupling_mm_per_s": -0.29, "Vzz_1e21_V_per_m2": -3.77, "asymmetry": 0, "Vzz_axis": "along c (towards a neighbouring O)", "contact_hyperfine_field_T": null}}}, "ground_state": {"method": "r²SCAN", "program": "dft", "energy_above_hull_meV_per_atom": 6, "magnetic_order": "ferromagnetic", "kind_of_order_is_decided_in_this_method": false}, "notes_on_the_results": {"notes": ["At Ru, a coarser mesh of k-points changes the quadrupole coupling by 0.05 mm/s.", "At Ru the calculation gives a contact hyperfine field of −35.6 T, counted as positive along the crystal's net spin moment.", "By Löwdin's projections, Ru's d orbitals hold 6.24 electrons, and dxy + dx²−y² − (dxz + dyz)/2 − dz² is −0.12, with z along the axis of Vzz. These counts move charge from anions to cations, so they compare only between sites with like neighbours, and to about 0.03 electron. A positive imbalance makes Vzz more positive, but uneven p orbitals, which aren't counted, often outweigh it.", "The remaining notes are on the crystal's structure and ground state.", "The magnetic order is undecided, since the lowest states are too close to rank with confidence.", "The Ru ions lie on a symmetry axis and, by a rough count from the net moment, may have their d level partly filled, and no run started from a Jahn–Teller distortion that alternates from ion to ion. So r²SCAN could have missed a gap that needs such a distortion, or an order of the orbitals or charges.", "The ground state leaves out spin–orbit coupling, which is strong on Ru, and can change or remove the moments, and with them the order and any gap."]}, "run_times": {"this_property": ["r²SCAN single point with electric field gradients, 2 runs (12 atoms, spin-polarised): 31 s (675 k-points) and 46 s (1,152 k-points) on 16 vCPUs (AMD EPYC).", "r²SCAN single point (12 atoms, 1,600 k-points, spin-polarised): 73 s on 16 vCPUs (AMD EPYC).", "Together these used 40 vCPU-minutes."]}}